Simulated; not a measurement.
{"formula": "Na2ThF6", "space_group": "P321", "property": "band gap under pressure", "method": {"name": "r²SCAN, from cells of slightly less and more volume with the shape and atoms relaxed, at 0 K", "program": "dft", "known_error": "In our tests of r²SCAN on nine mostly stiff crystals without moments, the gap's dE/d ln V was on average 1.0 eV from the measured one and its dE/dP 7 meV per GPa, though a soft crystal's error per GPa can be many times that."}, "notes": ["The slopes leave out spin–orbit coupling, which can change them.", "The remaining notes are on the crystal's structure and ground state.", "The gap of a halide in r²SCAN is typically 25 to 35% too narrow, by our tests.", "With spin–orbit coupling a gap in r²SCAN is usually too narrow, so it needn't be nearer the real one than the gap without."], "caution": "Some of these results are doubtful; see the notes after them.", "values": {"gap_slope_with_pressure_meV_per_GPa": 13.9, "gap_slope_with_log_volume_eV": -0.78, "least_direct_gap_slope_with_log_volume_eV": -0.68, "hydrostatic_bulk_modulus_GPa": 55.9}, "structure": {"cell": {"a": 5.946, "c": 3.838}, "sites": [["Na", "2d", "1/3", "2/3", 0.4111], ["Th", "1a", 0, 0, 0], ["F", "3e", 0.618, 0, 0], ["F", "3f", 0.2536, 0, 0.5]], "relaxed_in": "r²SCAN", "starting_structure": "a calculated one from the Materials Project"}, "ground_state": {"method": "r²SCAN", "program": "dft", "energy_above_hull_meV_per_atom": 0, "band_gap_eV": 7.35, "band_gap_with_spin_orbit_eV": 7.2, "magnetic_order": "none"}, "notes_on_the_results": {"notes": ["With 2% less and more volume (steps of 0.02 in ln V), and the shape and atoms relaxed, the pressure changes by +1.19 and −1.05 GPa, which is a bulk modulus of 55.9 GPa. Each 1% of volume changes a by 0.41% and c by 0.18%.", "The r²SCAN gap changes by +15 meV when squeezed and by −16 meV when stretched, so dE/d ln V is −0.78 eV and dE/dP is 13.9 meV per GPa.", "The least direct gap changes by +13 meV when squeezed and by −14 meV when stretched, so its dE/d ln V is −0.68 eV and its dE/dP is 12.2 meV per GPa.", "A slope of under 1 eV in the volume is within the method's error, so even its sign is unsure."]}, "run_times": {"this_property": ["r²SCAN relaxation in a fixed cell, 5 runs (9 atoms, 480 k-points): from 7 s (1 step) to 16 s (4 steps) on 16 vCPUs (AMD EPYC), summing to 51 s.", "r²SCAN single point with band energies, 3 runs (9 atoms): from 9 s (96 k-points, bands at 41 k-points) to 11 s (72 k-points, bands at 41 k-points) on 4 vCPUs (AMD EPYC), summing to 30 s.", "Together these used 16 vCPU-minutes."]}}